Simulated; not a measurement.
{"formula": "FeGa2VO6", "space_group": "C2/c", "property": "refractive index and optical absorption", "method": {"name": "r²SCAN+U by independent particles, moved to HSE06's gap, without excitons, local fields, phonons or spin–orbit coupling", "program": "dft", "known_error": "We have no test on magnets, and in our tests on 54 other crystals with direct gaps over 1.2 eV, it missed the refractive index measured below the gap by 3% on average."}, "notes": ["HSE06 can hold up moments and open a false gap in a compound that is really a metal, as many with one d electron or a mixed valence are.", "The onsets share the error of HSE06's gap. In our tests on 44 magnetic insulators of 3d metals, HSE06 missed the measured gap, mostly an edge of absorption, by 0.7 eV on average, and was usually too wide.", "The remaining notes are on the crystal's structure and ground state.", "In our tests on oxides, the gap in r²SCAN with a U missed measured ones by 0.5 eV on average, and was about as often too wide as too narrow.", "r²SCAN+U can choose the wrong magnetic order, or give one to a crystal that really has none."], "caution": "Some of these results are doubtful; see the notes after them.", "values": {"refractive_index_at_long_wavelengths": 2.17, "electronic_permittivity": 4.7, "refractive_index_at_589_nm": 2.32, "refractive_index_at_589_nm_by_polarisation": {"at 3° from a": 2.06, "along b": 2.3, "nearly perpendicular to the ab plane": 2.57}, "birefringence_at_long_wavelengths": 0.309, "birefringence_at_589_nm": 0.512, "abbe_number": null, "onset_of_direct_absorption_at_1_per_μm_eV": 1.45, "onset_above_band_gap_eV": 0.19, "onset_of_direct_absorption_at_10_per_μm_eV": 2.69, "direct_absorption_at_589_nm_per_μm": 0, "efficiency_of_an_ideal_solar_cell_0.5_μm_thick_by_direct_absorption_percent": 21.1}, "structure": {"cell": {"a": 9.542, "b": 9.007, "c": 5.172, "beta": 99.07}, "sites": [["Fe", "4e", 0, 0.0876, 0.25], ["Ga", "8f", 0.1884, 0.4087, 0.303], ["V", "4e", 0, 0.7384, 0.25], ["O", "8f", 0.1009, 0.2643, 0.084], ["O", "8f", 0.1164, 0.0982, 0.6418], ["O", "8f", 0.1345, 0.4141, 0.6315]], "relaxed_in": "r²SCAN+U (U = 2.5 eV on Fe and 1 eV on V)", "starting_structure": "a calculated one from the Alexandria database"}, "ground_state": {"method": "r²SCAN+U", "program": "dft", "energy_above_hull_meV_per_atom": 43, "magnetic_order": "antiferromagnetic", "kind_of_order_is_decided_in_this_method": false}, "notes_on_the_results": {"notes": ["Every transition is moved up by 0.70 eV, which makes the least direct gap 1.38 eV, as in HSE06. The band gap in HSE06 is 1.26 eV, and without phonons nothing is absorbed between the two.", "The transition across r²SCAN+U's least direct gap is forbidden or nearly so: its Kane energy 2|p|²/m is under 0.01 eV. No transition at that point up to 3.0 eV higher has a mean Kane energy of 1 eV.", "Some polarisation reaches 1 per μm at 1.44 eV, and at 1.54 eV all of them do, a spread of 0.10 eV. The first polarisation lies at 29° from c and the last at 9° from c, 38° apart.", "Up to 8 eV, the mean ε₂, smoothed, has 5 peaks, of which the lowest in energy and the most prominent are 0.57 at 1.5 eV, 2.2 at 2.8 eV, 2.2 at 4.0 eV and 3.0 at 4.8 eV.", "The mean index rises by 0.1131 from 656 to 486 nm, for an Abbe number of 11.7, which doesn't count, since the crystal absorbs at or near those wavelengths.", "Sunlight (AM1.5G) offers 37.1 mA/cm² above the band gap of 1.26 eV, of which a film 500 nm thick on a mirror, with no reflection at its front, absorbs 24.0 by direct transitions. With only the radiative loss of a perfect absorber with that gap, a film's efficiency would be 21.1%. That is as uncertain as the absorption near the edge.", "The shift exceeds the gap that it corrects, so the strength of the absorption near the edge is uncertain. Where that absorption is strong, the index is uncertain too, even at long wavelengths. In a magnet one shift for all transitions is crude, and those within an ion's own shell, which colour many such crystals, are missing.", "The remaining notes are on the crystal's structure and ground state.", "The magnetic order is undecided, since the lowest states are too close to rank with confidence.", "The gap depends on the order: in r²SCAN+U and on the same k-points, another state, with a net moment of 5.0 μB per formula unit, has a gap that is 0.09 eV narrower."]}, "run_times": {"this_property": ["HSE06 single point with band energies (40 atoms, 16 k-points, bands at 6 k-points, spin-polarised): 77 s on 32 vCPUs (AMD EPYC).", "r²SCAN+U single point with independent-particle optics, 2 runs (40 atoms, 96 k-points, spin-polarised): 1.8 min (1 k-point for the optics, 89 empty bands) and 95 min (143 empty bands) on 16 vCPUs (AMD EPYC).", "Together these used 26 vCPU-hours."]}}